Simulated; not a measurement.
{"formula": "AgSeS", "space_group": "P2/m", "property": "plasma frequency and Fermi velocity", "method": {"name": "r²SCAN", "program": "The DFT code and BoltzTraP2 26.3.1", "known_error": "In our tests on 28 metals, its plasma frequencies missed the measured ones by 13% in the median and were mostly too high, most of all in the magnets Fe and FeSn, at 1.7 and 2.6 times the measured."}, "notes": ["BoltzTraP2 interpolated the bands from 403 irreducible k-points. The sums over the Fermi surface are at 300 K, without spin–orbit coupling. The plasma frequency is Drude's, unscreened. All electrons are taken to have one mean free path λ, which isn't calculated. Correlations that make electrons heavier are left out."], "caution": "The crystal's structure or ground state is in some doubt; see the notes after the results.", "structure": {"cell": {"a": 5.354, "b": 4.086, "c": 6.726, "beta": 109.33}, "sites": [["Ag", "1a", 0, 0, 0], ["Ag", "1h", 0.5, 0.5, 0.5], ["Se", "2m", 0.1585, 0, 0.4191], ["S", "2n", 0.3589, 0.5, 0.0682]], "relaxed_in": "r²SCAN", "starting_structure": "a calculated one from the Alexandria database"}, "values": {"plasma_frequency_eV": 4.58, "rms_fermi_velocity_1e5_m_per_s": 6.29, "resistivity_times_mean_free_path_1e-16_ohm_m2": 15.2, "lowest_plasma_frequency_eV": 4.27, "highest_plasma_frequency_eV": 5.05, "resistivity_times_mean_free_path_along_best_axis_1e-16_ohm_m2": 12.6, "resistivity_times_mean_free_path_along_worst_axis_1e-16_ohm_m2": 17.5}, "ground_state": {"method": "r²SCAN", "program": "dft", "energy_above_hull_meV_per_atom": 43, "magnetic_order": "none"}, "notes_on_the_results": {"notes": ["The plasma frequency is 5.05 eV at 15° from [10−1], 4.39 along b and 4.27 at 2° from [101], with a root mean square of 4.58. On their own k-mesh, these sums have 0.47 states per eV and atom at the Fermi level.", "The resistivity times λ is 12.6 × 10⁻¹⁶ Ω m² at 16° from [10−1], 16.5 along b and 17.5 at 3° from [101], with a harmonic mean of 15.2.", "The remaining notes are on the crystal's structure and ground state.", "Another structure of this formula, one from Alexandria in space group P2/m too but with its atoms arranged differently, lies 28 meV per atom below the crystal."]}, "run_times": {"this_property": ["r²SCAN single point with band energies (6 atoms, 300 k-points, bands at 158 k-points): 26 s on 4 vCPUs (Intel Xeon).", "r²SCAN single point with band energies, 2 runs (6 atoms, 300 k-points): 9 s (bands at 320 k-points) and 10 s (bands at 403 k-points) on 16 vCPUs (Intel Xeon).", "BoltzTraP2, band interpolation and Boltzmann transport, 2 runs (6 atoms, 3 bands): 7 s (158 irreducible k-points) and 7 s (403 irreducible k-points) on 4 vCPUs (AMD EPYC).", "Together these used 7.7 vCPU-minutes."]}}